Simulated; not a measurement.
{"formula": "Ca2MgO3", "space_group": "P-3m1", "property": "pair of antisites", "of": {"defect": "Ca and Mg on each other's sites", "charge": 0}, "method": {"name": "r²SCAN supercell, relaxed in a fixed cell", "program": "dft", "known_error": "It wasn't checked against measurement; in our tests larger cells changed it by up to 0.52 eV, and may change it by more where the two atoms aren't neighbours or leave their sites."}, "notes": ["Two nearby atoms of unlike elements, from among Ca and Mg, were exchanged in a supercell of 72 atoms that repeats every 10.3 Å, and all atoms were relaxed in the fixed cell.", "Only the neutral defect was calculated, though in a crystal with a gap a charged one may cost less.", "The remaining notes are on the crystal's structure and ground state.", "The gap in r²SCAN is typically 20 to 30% too narrow, by our tests."], "structure": {"cell": {"a": 3.257, "c": 7.999}, "sites": [["Ca", "2d", "1/3", "2/3", 0.323], ["Mg", "1a", 0, 0, 0], ["O", "1b", 0, 0, 0.5], ["O", "2d", "1/3", "2/3", 0.8536]], "relaxed_in": "r²SCAN", "starting_structure": "a calculated one from the Open Quantum Materials Database"}, "values": {"energy_to_exchange_two_nearby_atoms_eV": 0.28}, "ground_state": {"method": "r²SCAN", "program": "dft", "energy_above_hull_meV_per_atom": 80, "magnetic_order": "none"}, "notes_on_the_results": {"notes": ["The pair is Ca–Mg (3.20 Å), whose exchange takes 0.28 eV.", "The mean distance to the atoms that were nearest to each site goes from 2.35 to 2.24 Å with Mg on Ca's site (6 O) and from 2.22 to 2.31 Å with Ca on Mg's site (6 O).", "The crystal's gap in r²SCAN is 4.60 eV, and the swap leaves no level deep in it, and no free electrons or holes.", "A learned potential (PET-OMat) gave DFT its first guess, and found no other low minimum by pushing the atoms around this pair, leaving aside any in which it goes back."]}, "run_times": {"this_property": ["The learned potential PET-OMat, relaxations of a supercell with an antisite pair (72 atoms, 1 defect position): 26 s on 16 vCPUs (AMD EPYC).", "r²SCAN relaxation in a fixed cell, 2 runs (72 atoms, 9 k-points, 4 steps): 25 to 33 s each on 16 vCPUs (AMD EPYC).", "r²SCAN single point, 3 runs (72 atoms): from 39 s (9 k-points, spin-polarised) to 48 s (3×3×3 k-mesh) on 16 vCPUs (AMD EPYC), summing to 2.2 min.", "r²SCAN single point, 2 runs (6 atoms): 5 s (108 k-points) and 7 s (324 k-points) on 4 vCPUs (AMD EPYC).", "Together these used 58 vCPU-minutes.", "Its runs, timed or not, include those on the perfect crystal."]}}